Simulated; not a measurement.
{"formula": "Y3GeC", "space_group": "Cmcm", "property": "magnetic ground state among collinear orders", "method": {"name": "r²SCAN", "program": "dft", "known_error": "On metals with no moment on V to Ni or in an f shell in our tests, it told rightly whether a magnet has a net moment or is an antiferromagnet in 4 of 7, gave moments to 7 of 18 that have no magnetic order, and made weak magnets' moments several times too large. Its competing phases and elements may have used any of our builds. Put on one zero, their energies agreed within 0.13 meV per atom in nine of ten, but about one magnetic run in fifty ended in another state."}, "notes": ["The moments are spins alone, and a site's is that within a sphere whose radius is about 0.4 of its atom's shortest bond.", "A label such as Y1 counts that element's sites, in the structure's order.", "The polarisation is averaged over about 0.1 eV.", "r²SCAN can give a metal moments that are too large, or that the real one lacks, and can choose the wrong order."], "caution": "Some of these results are doubtful; see the notes after them.", "structure": {"cell": {"a": 3.735, "b": 12.46, "c": 9.543}, "sites": [["Y", "4c", 0, 0.0596, 0.25], ["Y", "8f", 0, 0.3727, 0.0534], ["Ge", "4c", 0, 0.7471, 0.25], ["C", "4a", 0, 0, 0]], "relaxed_in": "r²SCAN", "starting_structure": "a calculated one from the Alexandria database"}, "values": {"magnetic_order": "ferromagnetic", "kind_of_order_is_decided_in_this_method": false, "net_moment_μB_per_formula_unit": 1.23, "magnetisation_T": 0.13, "site_moments_μB": {"Y1": 0.14, "Y2": 0.09, "Ge": -0.04}, "spin_polarisation_at_fermi_level_percent": 49, "list_of_orders": [{"order": "parallel spins", "energy_meV_per_magnetic_atom": 0}, {"order": "no moments", "energy_meV_per_magnetic_atom": 53}]}, "ground_state": {"method": "r²SCAN", "program": "dft", "energy_above_hull_meV_per_atom": 12}, "notes_on_the_results": {"notes": ["A rougher run with slight opposed spins ended close enough in energy to parallel spins that those may not be the lowest, so the kind of order isn't decided.", "By their coarse meshes of k-points, the list's energies can be several meV off.", "This is the lowest state found from seven collinear starts. The list's distances and energies, per Y, are from rougher runs with fewer k-points, on the structure relaxed from parallel spins. With the two compared states relaxed and with the full k-points, the best other state lies 50 meV per Y higher. Most of the moment lies outside the spheres of the atoms that count as magnetic, so these energies aren't couplings between those atoms' spins. One rougher run, whose opposed spins are slight within the atomic spheres, ended 4.7 meV per Y above parallel spins, and isn't counted among the other states. So parallel spins may lead by less or not at all."]}}